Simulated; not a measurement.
{"formula": "SmOF", "space_group": "R-3m", "property": "infrared spectrum", "method": {"name": "r²SCAN, from the harmonic vibrations at Γ and the Born charges", "program": "our DFT code", "known_error": "In our tests of r²SCAN on 200 measured infrared and Raman lines of 41 crystals, half of the frequencies were within 1.6% and nine in ten within 7%, soft ones worst, but no intensity was compared with a measurement; none of those tests used our PAW files with 4f in the core."}, "notes": ["By symmetry, the optical modes are 3A1g + 3Eg, seen in Raman spectra alone; and 2A2u + 2Eu, seen in infrared spectra alone.", "Only a few kinds of bond are examined in naming a mode's motion, so it may also stretch others.", "The lines are at their harmonic, transverse frequencies. Stability away from Γ wasn't calculated. Intensities are areas, averaged over directions and for a mole of the formula as it's written. A relative one has the largest as 100, and is null where symmetry forbids the line. Brackets give the direction of the field that is absorbed. Only the main shares of the kinetic energy are given.", "The remaining notes are on the crystal's structure and ground state.", "Sm is calculated as trivalent, with its 4f electrons held in the core, so their moment and levels are left out. Its PAW file is pslibrary's, regenerated with an added f projector that was set by agreement with VASP.", "Sm's empty 4f level may really lie below the conduction band, and narrow the gap.", "The gap in r²SCAN is usually too narrow, unless a real 4f level lies inside it."], "caution": "Some of these results are doubtful; see the notes after them.", "values": {"infrared_active_lines": 4, "strongest_line_cm-1": 402, "its_intensity_km_per_mol": 581, "total_intensity_km_per_mol": 1620, "highest_polar_longitudinal_frequency_cm-1": 566, "lines": [{"frequency_cm-1": 104, "symmetry": "Eg", "relative_intensity": null, "raman_active": true, "kinetic_energy": "Sm 97%"}, {"frequency_cm-1": 190, "symmetry": "A1g", "relative_intensity": null, "raman_active": true, "kinetic_energy": "Sm 90%"}, {"frequency_cm-1": 219, "symmetry": "Eu (⊥ c)", "relative_intensity": 99, "raman_active": false, "kinetic_energy": "F 80%, Sm 15%", "motion": "stretches Sm–F"}, {"frequency_cm-1": 234, "symmetry": "A2u (∥ c)", "relative_intensity": 64, "raman_active": false, "kinetic_energy": "F 72%, Sm 17%", "motion": "stretches Sm–F"}, {"frequency_cm-1": 289, "symmetry": "Eg", "relative_intensity": null, "raman_active": true, "kinetic_energy": "F 90%", "motion": "stretches Sm–F"}, {"frequency_cm-1": 331, "symmetry": "A1g", "relative_intensity": null, "raman_active": true, "kinetic_energy": "F 89%", "motion": "stretches Sm–F"}, {"frequency_cm-1": 402, "symmetry": "Eu (⊥ c)", "relative_intensity": 100, "raman_active": false, "kinetic_energy": "O 87%", "motion": "stretches Sm–O"}, {"frequency_cm-1": 449, "symmetry": "Eg", "relative_intensity": null, "raman_active": true, "kinetic_energy": "O 90%", "motion": "stretches Sm–O"}, {"frequency_cm-1": 454, "symmetry": "A1g", "relative_intensity": null, "raman_active": true, "kinetic_energy": "O 95%", "motion": "stretches Sm–O"}, {"frequency_cm-1": 473, "symmetry": "A2u (∥ c)", "relative_intensity": 16, "raman_active": false, "kinetic_energy": "O 80%, F 17%", "motion": "stretches Sm–O"}]}, "structure": {"cell": {"a": 3.898, "c": 19.401}, "sites": [["Sm", "6c", 0, 0, 0.2419], ["O", "6c", 0, 0, 0.1215], ["F", "6c", 0, 0, 0.3697]], "relaxed_in": "r²SCAN", "starting_structure": "a calculated one from the Materials Project"}, "ground_state": {"method": "r²SCAN", "program": "our DFT code", "energy_above_hull_meV_per_atom": 0, "magnetic_order_without_4f_moments": "none"}, "notes_on_the_results": {"notes": ["The second strongest line, at 219 cm⁻¹, is 99% as strong as the strongest, so a small error could make them change places.", "The Born charges, as means over directions and each element's atoms, are 3.81 for Sm, −2.31 for O and −1.49 for F."]}, "run_times": {"this_property": ["Our DFT code, r²SCAN DFPT Γ-point phonons, permittivity and Born charges with their ground state (6 atoms, 108 k-points): 70 s on 4 vCPUs (AMD EPYC)."]}}